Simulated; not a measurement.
{"formula": "Ti4Nb3Al9", "space_group": "P4/mmm", "property": "electric field gradients and quadrupole couplings", "method": {"name": "r²SCAN", "program": "dft", "known_error": "In our tests on 74 crystals, 83 quadrupole couplings of various elements lay typically 10% from the measured ones, and within 25% four times in five, though small ones can be far off."}, "notes": ["The gradients are for atoms at rest. Vzz is the tensor's principal value of largest size. A coupling is the size of eQVzz/h, for the isotope's tabulated quadrupole moment Q (Stone, IAEA, INDC(NDS)-0833, 2021). A site's number counts its element's sites in the structure's order."], "values": {"sites": {"Ti1": {"Vzz_1e21_V_per_m2": 4.61, "asymmetry": 0.0, "isotope": "49Ti", "quadrupole_coupling_size_MHz": 27.5, "highest_NQR_line_MHz": 5.9}, "Ti2": {"Vzz_1e21_V_per_m2": 2.69, "asymmetry": 0.0, "isotope": "49Ti", "quadrupole_coupling_size_MHz": 16.0, "highest_NQR_line_MHz": 3.44}, "Ti3": {"Vzz_1e21_V_per_m2": -3.76, "asymmetry": 0.19, "isotope": "49Ti", "quadrupole_coupling_size_MHz": 22.5, "highest_NQR_line_MHz": 4.79}, "Nb1": {"Vzz_1e21_V_per_m2": 3.53, "asymmetry": 0.0, "isotope": "93Nb", "quadrupole_coupling_size_MHz": 27.3, "highest_NQR_line_MHz": 4.55}, "Nb2": {"Vzz_1e21_V_per_m2": 3.42, "asymmetry": 0.54, "isotope": "93Nb", "quadrupole_coupling_size_MHz": 26.4, "highest_NQR_line_MHz": 4.3}, "Al1": {"Vzz_1e21_V_per_m2": 1.43, "asymmetry": 0.0, "Vzz_axis": "along c", "isotope": "27Al", "quadrupole_coupling_size_MHz": 5.06, "highest_NQR_line_MHz": 1.52}, "Al2": {"Vzz_1e21_V_per_m2": -2.28, "asymmetry": 0.36, "Vzz_axis": "at 80° to its shortest bond (to Al)", "isotope": "27Al", "quadrupole_coupling_size_MHz": 8.08, "highest_NQR_line_MHz": 2.37}}}, "structure": {"cell": {"a": 5.623, "c": 8.19}, "sites": [["Ti", "1a", 0, 0, 0], ["Ti", "1c", 0.5, 0.5, 0], ["Ti", "2e", 0, 0.5, 0.5], ["Nb", "1b", 0, 0, 0.5], ["Nb", "2f", 0, 0.5, 0], ["Al", "1d", 0.5, 0.5, 0.5], ["Al", "8r", 0.2499, 0.2499, 0.2505]], "relaxed_in": "r²SCAN", "starting_structure": "a calculated one from the Materials Project"}, "ground_state": {"method": "r²SCAN", "program": "dft", "energy_above_hull_meV_per_atom": 47, "magnetic_order": "none"}, "notes_on_the_results": {"notes": ["By Löwdin's projections, Al1's p orbital along the axis of Vzz holds 0.63 electrons, and the two across it 0.76 each on average; Al2's p orbital along the axis of Vzz holds 0.91 electrons, and the two across it 0.73 each on average. These counts move charge from anions to cations, so they compare only between sites with like neighbours, and to about 0.03 electron. In our tests an imbalance of under 0.2 electron followed the gradient poorly.", "At Ti1, Ti2, Ti3, Nb1 and Nb2, a coarser mesh of k-points may change the gradient by up to a quarter, or by 0.04 × 10²¹ V/m² where it is small."]}, "run_times": {"this_property": ["r²SCAN single point with electric field gradients (16 atoms, 720 k-points): 12 s on 16 vCPUs (AMD EPYC).", "r²SCAN single point with electric field gradients (16 atoms, 384 k-points): 25 s on 4 vCPUs (AMD EPYC).", "r²SCAN single point (16 atoms, 384 k-points): 32 s on 4 vCPUs (AMD EPYC).", "Together these used 7.0 vCPU-minutes."]}}